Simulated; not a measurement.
{"material": "amorphous C₉₄Si₆ at 2.168 g/cm³", "family": "covalent amorphous films", "design": {"base": "C", "second": "Si", "second_percent": 6, "third": null, "third_percent": 0, "fourth": null, "fourth_percent": 0, "packing": 66}, "nominal_atomic_percent": {"C": 94.0, "Si": 6.0}, "method": "One cell of this glass, which learned potentials quenched from the melt and DFT then relaxed. One cell's values scatter about the glass's. Springs hindered gas molecules from forming while it was hot, and where there is Si they also hinder any O from bonding to C or H. The density is an input. So fast a quench leaves far more dangling bonds than a real film has, and the composition may really crystallise or unmix. VASP then calculated the cells in r²SCAN+rVV10 at one k-point, without spin. A cell counts as relaxed if no force is over 0.15 eV/Å. A learned potential proposes how the ions follow a strain or a field, and directions in which it slides are pinned. That can leave one cell's modulus a fifth too high. The moduli are Voigt's averages, an upper bound. Neighbours are counted within 0.4 Å of the sum of their covalent radii but not across four-membered rings, and their means are over the atoms other than hydrogen. The mean bond length averages each kind of bond's median, and leaves out bonds to hydrogen. The formation energy is from the elements' crystals and molecules, whose runs had their own cutoff and k-meshes, with no correction. The electrons' responses are plain r²SCAN's. The spectrum is of independent electrons on a finer mesh, with the empty bands raised by HSE06's shift. The index is at 633 nm, from ε∞ in a finite field, with that spectrum's dispersion. A defect's absorption can pull a cell's index below √ε∞.", "check_against_measurements": {"summary": "Against measurements on deposited films, at their measured densities, this method's mean error, and its root-mean-square error in a change, were: Young's modulus 15% high and 31% (9 cases, and 4 with no value); index 31% high and 76% (10 cases, and 7 with no value); dielectric constant κ 4% low and 23% (13 cases, and 1 with no value). Over amorphous materials of all sorts, they were 1% high and 2% for 50 bond lengths, and 1% high and 13% for 53 coordination numbers. The index did no better than predicting no change. No formation energy or thermal conductivity was compared.", "properties": {"Young's modulus": {"bar": "missed, with an error in a change of 31%, against a bar of 22% and 143% for predicting no change", "least_change_taken_as_resolved": "37%"}, "dielectric constant κ": {"bar": "missed, with an error in a change of 23%, against a bar of 15% and 40% for predicting no change", "least_change_taken_as_resolved": "27%"}, "mean bond length": {"bar": "missed, with an error in a change of 2.7% among films, against a bar of 2% and 22% for predicting no change", "least_change_taken_as_resolved": "4%"}, "mean coordination number": {"bar": "missed, with an error in a change of 13% (15% among films), against a bar of 10% and 69% for predicting no change", "least_change_taken_as_resolved": "17%"}}, "failed": {"refractive index": "an error in a change of 76%, against a bar of 3.5% and 18% for predicting no change"}}, "atoms_in_the_cell": {"C": 94, "Si": 6}, "density_g_per_cm3": 2.168, "youngs_modulus_gpa": 237.188, "mean_coordination": 3.14, "mean_bond_length_angstrom": 1.522, "formation_energy_ev_per_atom": 0.624, "pressure_gpa": -3.521, "bulk_modulus_gpa": 146.338, "shear_modulus_gpa": 96.428, "hse06_gap_between_levels_at_gamma_ev": 0.237, "failures": ["It gave no response to a field. Its gap in r²SCAN is under 0.25 eV, which is too narrow for a finite field."], "structure_from_the_learned_potential": {"cubic_cell_side_angstrom": 9.979, "positions_angstrom": {"C": [[7.505, 4.722, 7.145], [9.946, 0.866, 4.914], [2.23, 7.33, 9.851], [0.42, 0.264, 9.773], [8.642, 0.78, 5.4], [8.259, 3.365, 2.939], [9.414, 9.881, 7.57], [3.326, 7.564, 5.299], [1.927, 4.519, 9.096], [6.273, 2.25, 9.075], [1.221, 4.904, 7.997], [9.499, 4.669, 6.045], [8.403, 9.737, 2.339], [8.789, 4.29, 3.845], [2.42, 1.856, 0.745], [3.942, 2.366, 4.478], [2.412, 0.506, 5.697], [5.317, 6.186, 5.97], [3.422, 0.035, 3.556], [0.305, 7.885, 3.204], [8.175, 0.802, 9.504], [4.105, 6.484, 5.114], [2.864, 4.085, 6.209], [0.693, 9.691, 7.035], [5.405, 2.231, 4.001], [8.937, 4.876, 7.327], [3.499, 2.31, 1.483], [5.477, 8.92, 2.382], [0.888, 9.097, 2.884], [7.932, 8.487, 2.317], [1.169, 7.072, 3.99], [1.183, 1.836, 1.503], [5.405, 5.942, 7.465], [1.125, 2.204, 2.833], [5.585, 5.608, 0.292], [2.26, 9.046, 3.51], [6.988, 3.339, 9.662], [0.073, 0.985, 1.06], [9.675, 5.282, 3.392], [8.336, 1.912, 3.285], [0.692, 5.762, 4.301], [3.587, 7.599, 7.835], [7.993, 5.507, 0.076], [2.256, 4.536, 0.299], [4.458, 6.569, 8.299], [1.663, 0.296, 9.107], [6.478, 5.204, 7.993], [2.657, 1.162, 9.512], [3.074, 9.796, 6.908], [0.053, 6.325, 0.815], [6.06, 7.561, 5.755], [9.262, 0.082, 8.983], [9.801, 5.261, 8.331], [7.268, 4.201, 5.864], [7.657, 1.409, 4.579], [9.277, 5.671, 9.632], [3.273, 0.972, 4.584], [1.031, 0.365, 5.777], [3.155, 4.818, 2.577], [0.76, 5.109, 5.598], [6.689, 4.949, 9.459], [9.166, 6.077, 2.154], [4.652, 9.889, 2.721], [4.954, 2.012, 9.508], [1.753, 4.797, 6.638], [3.855, 3.495, 5.602], [7.288, 7.517, 5.062], [8.131, 7.256, 4.206], [7.918, 5.385, 1.574], [4.467, 6.217, 9.684], [4.127, 0.728, 7.508], [1.91, 9.381, 7.914], [2.313, 7.879, 4.293], [8.074, 3.868, 1.697], [6.29, 1.496, 4.864], [6.505, 8.107, 2.124], [7.15, 0.701, 7.344], [9.929, 1.402, 3.468], [8.516, 4.214, 5.191], [5.319, 8.66, 6.149], [2.5, 8.043, 8.57], [8.871, 7.44, 2.922], [2.884, 5.261, 1.317], [7.708, 1.072, 2.117], [7.974, 2.993, 0.584], [8.44, 1.547, 0.793], [1.029, 7.147, 0.536], [3.927, 1.293, 8.773], [3.818, 8.404, 6.524], [8.365, 0.362, 6.747], [7.143, 1.15, 8.666], [3.268, 6.487, 0.446], [9.862, 0.165, 2.438], [4.777, 2.284, 0.937]], "Si": [[4.51, 5.623, 3.501], [2.829, 3.019, 3.055], [5.58, 4.406, 5.156], [5.642, 0.512, 6.397], [5.771, 1.541, 2.317], [6.189, 6.217, 1.92]]}}, "structure_relaxed_by_dft": {"cubic_cell_side_angstrom": 9.979, "positions_angstrom": {"C": [[7.444, 4.68, 7.133], [9.925, 0.837, 4.912], [2.21, 7.326, 9.834], [0.433, 0.261, 9.782], [8.63, 0.761, 5.41], [8.265, 3.371, 2.931], [9.413, 9.864, 7.581], [3.38, 7.55, 5.274], [1.918, 4.452, 9.107], [6.285, 2.228, 9.1], [1.176, 4.79, 8.009], [9.434, 4.722, 6.036], [8.415, 9.74, 2.352], [8.768, 4.319, 3.817], [2.426, 1.884, 0.758], [3.893, 2.329, 4.48], [2.393, 0.465, 5.686], [5.409, 6.346, 6.013], [3.432, 0.025, 3.573], [0.328, 7.886, 3.211], [8.18, 0.765, 9.529], [4.215, 6.496, 5.13], [2.858, 4.06, 6.222], [0.681, 9.662, 7.027], [5.408, 2.289, 3.995], [8.88, 4.798, 7.339], [3.489, 2.391, 1.467], [5.51, 8.934, 2.44], [0.913, 9.108, 2.897], [7.946, 8.485, 2.349], [1.194, 7.065, 3.995], [1.178, 1.858, 1.515], [5.422, 5.963, 7.451], [1.104, 2.225, 2.841], [5.57, 5.596, 0.286], [2.266, 9.045, 3.505], [6.999, 3.313, 9.663], [0.072, 0.999, 1.065], [9.71, 5.282, 3.374], [8.342, 1.917, 3.295], [0.689, 5.754, 4.297], [3.585, 7.615, 7.815], [7.973, 5.506, 0.074], [2.252, 4.499, 0.316], [4.456, 6.568, 8.272], [1.678, 0.292, 9.13], [6.479, 5.204, 7.994], [2.675, 1.156, 9.536], [3.067, 9.796, 6.907], [0.027, 6.316, 0.816], [6.133, 7.676, 5.834], [9.272, 0.053, 9.001], [9.77, 5.163, 8.355], [7.176, 4.27, 5.781], [7.642, 1.41, 4.581], [9.278, 5.632, 9.651], [3.267, 0.959, 4.591], [1.005, 0.318, 5.768], [3.153, 4.889, 2.59], [0.724, 5.093, 5.611], [6.688, 4.928, 9.463], [9.168, 6.089, 2.148], [4.631, 9.883, 2.692], [4.94, 2.05, 9.505], [1.706, 4.712, 6.63], [3.824, 3.465, 5.581], [7.34, 7.596, 5.106], [8.145, 7.299, 4.225], [7.908, 5.393, 1.57], [4.459, 6.215, 9.674], [4.102, 0.774, 7.495], [1.913, 9.386, 7.911], [2.347, 7.852, 4.273], [8.101, 3.868, 1.671], [6.287, 1.462, 4.857], [6.527, 8.114, 2.122], [7.151, 0.708, 7.358], [9.909, 1.406, 3.469], [8.429, 4.349, 5.15], [5.327, 8.723, 6.203], [2.489, 8.048, 8.549], [8.892, 7.444, 2.938], [2.877, 5.289, 1.315], [7.72, 1.075, 2.115], [8.036, 2.993, 0.572], [8.473, 1.541, 0.803], [1.008, 7.148, 0.503], [3.916, 1.321, 8.775], [3.832, 8.418, 6.52], [8.36, 0.354, 6.757], [7.145, 1.108, 8.695], [3.265, 6.49, 0.431], [9.877, 0.174, 2.442], [4.779, 2.358, 0.917]], "Si": [[4.565, 5.616, 3.532], [2.79, 3.071, 3.05], [5.584, 4.018, 4.855], [5.639, 0.578, 6.401], [5.759, 1.525, 2.272], [6.173, 6.238, 1.912]]}}, "run_times": ["melt and quenches on learned NEPs in LAMMPS, and an anneal on PET-MAD-S 1.6, 6 runs (100 atoms): 5,684 to 6,280 s each on 4 vCPUs (AMD EPYC).", "r²SCAN+rVV10 relaxation in VASP, 4 runs (100 atoms): 338 to 998 s each on 16 vCPUs (AMD EPYC, Intel Xeon).", "a step, with no result, 3 runs: 48 to 4,454 s each on 16 vCPUs (AMD EPYC, Intel Xeon).", "r²SCAN+rVV10 elastic constants in VASP, 4 runs (100 atoms): 522 to 857 s each on 16 vCPUs (AMD EPYC, Intel Xeon).", "HSE06 levels in VASP, 3 runs (100 atoms): 94 to 137 s each on 16 vCPUs (AMD EPYC).", "r²SCAN optical spectrum in VASP, 3 runs (100 atoms): 317 to 353 s each on 16 vCPUs (AMD EPYC)."]}